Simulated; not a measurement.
{"formula": "C8H4MnO4", "space_group": "P2/c", "property": "electric field gradients and quadrupole couplings", "method": {"name": "r²SCAN+rVV10", "program": "dft", "known_error": "In our tests on 74 crystals, none a known magnet or with a U, 83 quadrupole couplings lay typically 10% from the measured ones, but small ones can be far off, and in four salts with nearly degenerate d orbitals Fe's Mössbauer splittings were mostly 1.6 to 3 times too large."}, "notes": ["The gradients are for atoms at rest. Vzz is the tensor's principal value of largest size. A coupling is the size of eQVzz/h, for the isotope's tabulated quadrupole moment Q (Stone, IAEA, INDC(NDS)-0833, 2021). A site's number counts its element's sites in the structure's order.", "The gradients are those of the magnetic state, whose order, uneven filling of the orbitals or slight distortion can give a site a gradient or an asymmetry that the structure's symmetry forbids. Where it makes a site's atoms differ, the largest is given. An NQR line leaves out the hyperfine field of that order, which would split it.", "Our tests had no ²H. Where water or a CH₃, NH₃ or NH₄ group turns, a measured coupling is an average, and can be far smaller.", "The remaining notes are on the crystal's structure and ground state.", "Without a U, the gap in r²SCAN+rVV10 of a compound with moments on an open d shell can be several times too narrow.", "r²SCAN+rVV10 can choose the wrong magnetic order, or give one to a crystal that really has none."], "caution": "Some of these results are doubtful; see the notes after them.", "values": {"sites": {"Mn": {"Vzz_1e21_V_per_m2": -2.83, "asymmetry": 0.99, "isotope": "55Mn", "quadrupole_coupling_size_MHz": 22.6, "highest_NQR_line_MHz": 5.97}, "H1": {"Vzz_1e21_V_per_m2": 2.93, "asymmetry": 0.07, "isotope": "2H", "quadrupole_coupling_size_MHz": 0.202, "highest_NQR_line_MHz": 0.155}, "H2": {"Vzz_1e21_V_per_m2": 2.85, "asymmetry": 0.06, "isotope": "2H", "quadrupole_coupling_size_MHz": 0.197, "highest_NQR_line_MHz": 0.151}, "C1": {"Vzz_1e21_V_per_m2": 3.08, "asymmetry": 0.17}, "C2": {"Vzz_1e21_V_per_m2": 2.34, "asymmetry": 0.46}, "C3": {"Vzz_1e21_V_per_m2": 3.21, "asymmetry": 0.14}, "C4": {"Vzz_1e21_V_per_m2": 3.64, "asymmetry": 0.47}, "O1": {"Vzz_1e21_V_per_m2": -14.3, "asymmetry": 0.62, "isotope": "17O", "quadrupole_coupling_size_MHz": 8.86, "highest_NQR_line_MHz": 2.49}, "O2": {"Vzz_1e21_V_per_m2": -13.1, "asymmetry": 0.5, "isotope": "17O", "quadrupole_coupling_size_MHz": 8.14, "highest_NQR_line_MHz": 2.34}}}, "structure": {"cell": {"a": 4.643, "b": 13.312, "c": 6.166, "beta": 114.97}, "sites": [["Mn", "2e", 0, 0.0548, 0.25], ["H", "4g", 0.2707, 0.492, 0.9076], ["H", "4g", 0.4499, 0.3292, 0.4378], ["C", "4g", 0.1541, 0.4211, 0.8384], ["C", "4g", 0.1568, 0.239, 0.8396], ["C", "4g", 0.3082, 0.3308, 0.9252], ["C", "4g", 0.3441, 0.1477, 0.9603], ["O", "4g", 0.2015, 0.0697, 0.9876], ["O", "4g", 0.3598, 0.1547, 0.4576]], "relaxed_in": "r²SCAN+rVV10", "starting_structure": "a measured one from the Crystallography Open Database"}, "ground_state": {"method": "r²SCAN+rVV10", "program": "dft", "energy_above_hull_meV_per_atom": 187, "magnetic_order": "antiferromagnetic"}, "notes_on_the_results": {"notes": ["By Löwdin's projections, Mn's d orbitals hold 5.21 electrons, and dxy + dx²−y² − (dxz + dyz)/2 − dz² is −0.03, with z along the axis of Vzz. These counts move charge from anions to cations, so they compare only between sites with like neighbours, and to about 0.03 electron. A positive imbalance makes Vzz more positive, but uneven p orbitals, which aren't counted, often outweigh it.", "Where the asymmetry is near 1, Vzz's sign and axis say little."]}, "run_times": {"this_property": ["r²SCAN+rVV10 single point with electric field gradients (68 atoms, 72 k-points, spin-polarised): 1.8 min on 16 vCPUs (AMD EPYC).", "r²SCAN+rVV10 single point (68 atoms, 72 k-points, spin-polarised): 2.1 min on 16 vCPUs (AMD EPYC).", "Together these used 62 vCPU-minutes."]}}